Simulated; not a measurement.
{"formula": "MgGa6Al3", "space_group": "P2_1/m", "property": "relaxed structure and formation energy", "method": {"name": "r²SCAN", "program": "dft", "known_error": "On alloys and other crystals with few anions or none in our tests, it missed measured formation enthalpies by 0.05 eV per atom and volumes by 1.5% on average. Its competing phases and elements may have used any of our builds. Put on one zero, their energies agreed within 0.13 meV per atom in nine of ten, but about one magnetic run in fifty ended in another state."}, "notes": ["A learned potential took the relaxation's first steps, and DFT finished it. No distortion of lower symmetry was looked for, except any that an order of spins or orbitals brings, so the crystal may be unstable against one.", "The hull is built from a list of measured and predicted phases of these elements, in the same method. Most of those were relaxed by a learned potential and then loosely by DFT, which in a few left the potential's cell as it was.", "The states at the Fermi level are averaged over about 0.1 eV.", "A label such as Ga1 counts that element's sites, in the structure's order.", "The formation energy is relative to hcp Mg, α-Ga and fcc Al.", "Our list of phases has no other structure of this formula, so none was compared."], "structure": {"cell": {"a": 9.37, "b": 4.047, "c": 9.076, "beta": 92.18}, "sites": [["Mg", "2e", 0.1101, 0.25, 0.4448], ["Ga", "2e", 0.0029, 0.25, 0.7608], ["Ga", "2e", 0.2057, 0.25, 0.1442], ["Ga", "2e", 0.3991, 0.25, 0.5576], ["Ga", "2e", 0.5969, 0.25, 0.951], ["Ga", "2e", 0.6846, 0.25, 0.6533], ["Ga", "2e", 0.8026, 0.25, 0.3361], ["Al", "2e", 0.2975, 0.25, 0.8547], ["Al", "2e", 0.5083, 0.25, 0.2456], ["Al", "2e", 0.9002, 0.25, 0.0459]], "relaxed_in": "r²SCAN", "before_relaxation": {"source": "a calculated one from the Alexandria database", "space_group": "P2_1/m", "cell": {"a": 9.415, "b": 4.067, "c": 9.418, "beta": 91.24}, "sites": [["Mg", "2e", 0.1097, 0.25, 0.4438], ["Ga", "2e", 0.004, 0.25, 0.7561], ["Ga", "2e", 0.2008, 0.25, 0.1419], ["Ga", "2e", 0.4006, 0.25, 0.5539], ["Ga", "2e", 0.5997, 0.25, 0.9533], ["Ga", "2e", 0.6887, 0.25, 0.659], ["Ga", "2e", 0.8018, 0.25, 0.3402], ["Al", "2e", 0.2969, 0.25, 0.8535], ["Al", "2e", 0.5074, 0.25, 0.2482], ["Al", "2e", 0.9014, 0.25, 0.048]]}}, "values": {"formation_energy_eV_per_atom": 0.055, "energy_above_hull_meV_per_atom": 103, "cohesive_energy_eV_per_atom": 2.9, "band_gap_eV": 0.0, "states_at_fermi_level_per_eV_per_atom": 0.38, "unenhanced_sommerfeld_coefficient_mJ_per_K2_per_mol_of_atoms": 0.9, "density_g_per_cm3": 5.06, "volume_Å3_per_atom": 17.2, "magnetic_order": "none", "dimensions_of_bonding": 3, "is_polar": false, "nearest_neighbours_Å": {"Ga–Ga": 2.78, "Ga–Al": 2.8, "Mg–Ga": 2.86}, "neighbours": {"Mg": "10 Ga at 2.86 to 3.07 Å and 2 Mg at 3.08 Å [cuboctahedron]", "Ga1 and Ga6": "4 Al at 2.80 to 2.86 Å, 5 Ga at 2.88 to 3.12 Å and 3 Mg at 2.92 to 3.07 Å [cuboctahedron]", "Ga2": "5 Al at 2.80 to 2.97 Å, 6 Ga (4 at 2.90 and 2 at 2.96 Å) and 1 Mg at 2.90 Å [cuboctahedron]", "Ga3": "7 Ga at 2.78 to 2.99 Å, 4 Al (2 at 2.81, 1 at 2.89 and 1 at 3.05 Å) and 1 Mg at 2.86 Å [cuboctahedron]", "Ga4": "7 Al at 2.83 to 2.94 Å and 5 Ga (1 at 2.85, 2 at 2.88 and 2 at 2.90 Å) [cuboctahedron]", "Ga5": "8 Ga at 2.78 to 3.12 Å, 2 Al at 2.89 Å and 2 Mg at 2.95 Å [cuboctahedron]", "Al1 and Al3": "8 Ga at 2.80 to 2.97 Å and 4 Al at 2.89 to 2.91 Å [cuboctahedron]", "Al2": "10 Ga at 2.81 to 3.05 Å and 2 Al at 2.89 Å [cuboctahedron]"}, "lowest_mixture_of_other_formulas": [{"formula": "Mg2Ga5", "space_group": "I4/mmm", "share_of_atoms": 0.35, "formation_energy_eV_per_atom": -0.137, "structure_is_from": "the Materials Project"}, {"formula": "Ga", "share_of_atoms": 0.35}, {"formula": "Al", "share_of_atoms": 0.3}], "energy_above_that_mixture_meV_per_atom": 103}, "notes_on_the_results": {"notes": ["No moments survive from a start with parallel spins."]}, "run_times": {"relaxation_and_ground_state": ["The learned potential PET-MAD, first guess at the structure, which DFT may not use (20 atoms): 12 s on 4 vCPUs (Intel Xeon).", "r²SCAN single point (20 atoms, 36 k-points, spin-polarised): 32 s on 4 vCPUs (Intel Xeon).", "r²SCAN single point, 3 runs (20 atoms): from 8 s (108 k-points, light settings) to 29 s (270 k-points) on 16 vCPUs (Intel Xeon), summing to 53 s.", "r²SCAN relaxation, 2 runs (20 atoms): 32 s (108 k-points, 10 steps) and 80 s (270 k-points, 12 steps) on 16 vCPUs (Intel Xeon).", "r²SCAN single point with band energies (20 atoms, 126 k-points, bands at 210 k-points): 17 s on 16 vCPUs (AMD EPYC).", "Together these used 51 vCPU-minutes."]}}